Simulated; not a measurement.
{"formula": "ZrCu2P2", "space_group": "P-3m1", "property": "Seebeck coefficient against doping and temperature", "of": {"carriers": "electrons"}, "method": {"name": "Boltzmann equation at a constant relaxation time, on HSE06's bands with spin–orbit coupling, as our own script fitted them to its levels and r²SCAN's", "program": "The DFT code and BoltzTraP2 26.3.1", "known_error": "In our tests on five undoped semimetals at 300 K, it had the wrong sign in two, and missed the measured coefficients by 8 to 79 μV/K, while it gave another, Fe₂VAl, a false gap of about 1 eV. In later tests with the DFT code on ScAs and WSi₂, whose bands overlap by over 1 eV, it had the right signs, and missed their small coefficients by up to 7 μV/K. Our only test on a doped crystal whose bands overlap by over 0.1 eV in r²SCAN was Cu₃SbSe₄, which is really a semiconductor, and there it missed measured coefficients by up to 370 μV/K."}, "notes": ["Each mass is that of one parabolic band with as many electrons and the same conductivity or Seebeck coefficient. Those are of the electrons alone, and count the undoped crystal's own among them.", "The values without an axis are for grains of all orientations side by side.", "While one sign of carrier conducts, the coefficient depends on how the relaxation time changes with energy, and not on its length. The second set of values has scattering in proportion to the density of states, which in doped crystals missed measurements by more, nearly always falling short, and sometimes had the wrong sign. Among undoped semimetals it had the measured sign in CoSi, NbP, NbAs, TaAs and ScAs, but on r²SCAN's bands not in Fe₂VAl.", "Doping only moves the Fermi level in the static crystal's bands, which is crude at 10²¹ per cm³. Phonon drag and polarons are left out, and whether the crystal can be so doped or so heated isn't calculated."], "caution": "Some of these results are doubtful; see the notes after them.", "values": {"net_doping_per_cm3": [1e+18, 1e+19, 1e+20, 1e+21], "seebeck_coefficient_microvolt_per_K": {"300 K": [-2, -2, -3, -5], "600 K": [-4, -4, -5, -10], "900 K": [-4, -4, -5, -14]}, "seebeck_coefficient_with_scattering_by_density_of_states_microvolt_per_K": {"300 K": [4, 4, 3, 5], "600 K": [7, 7, 7, 10], "900 K": [12, 12, 12, 15]}, "seebeck_coefficient_by_axis_microvolt_per_K": {"a": {"300 K": [2, 2, 1, -5], "600 K": [5, 5, 3, -9], "900 K": [8, 8, 6, -12]}, "c": {"300 K": [-8, -8, -8, -5], "600 K": [-14, -14, -14, -10], "900 K": [-19, -19, -19, -16]}}, "conductivity_over_relaxation_time_1e18_per_ohm_m_s": {"300 K": [150, 150, 150, 160], "600 K": [150, 150, 150, 160], "900 K": [150, 150, 160, 170]}, "conductivity_over_relaxation_time_by_axis_1e18_per_ohm_m_s": {"a": {"300 K": [120, 120, 120, 130], "600 K": [130, 130, 130, 130], "900 K": [130, 130, 130, 130]}, "c": {"300 K": [200, 200, 200, 240], "600 K": [200, 200, 200, 230], "900 K": [200, 200, 200, 230]}}, "undoped_seebeck_coefficient_microvolt_per_K": {"300 K": -2, "600 K": -4, "900 K": -4}, "undoped_seebeck_coefficient_with_scattering_by_density_of_states_microvolt_per_K": {"300 K": 4, "600 K": 7, "900 K": 12}, "undoped_seebeck_coefficient_by_axis_microvolt_per_K": {"a": {"300 K": 2, "600 K": 5, "900 K": 8}, "c": {"300 K": -8, "600 K": -14, "900 K": -19}}, "undoped_conductivity_over_relaxation_time_1e18_per_ohm_m_s": {"300 K": 150, "600 K": 150, "900 K": 150}, "undoped_conductivity_over_relaxation_time_by_axis_1e18_per_ohm_m_s": {"a": {"300 K": 120, "600 K": 130, "900 K": 130}, "c": {"300 K": 200, "600 K": 200, "900 K": 200}}, "undoped_carriers_of_each_sign_per_cm3": {"300 K": 6e+20, "600 K": 6.2e+20, "900 K": 6.6e+20}, "fermi_level_above_the_conduction_band_bottom_eV": {"300 K": [0.37, 0.38, 0.39, 0.54], "600 K": [0.37, 0.37, 0.39, 0.54], "900 K": [0.37, 0.37, 0.38, 0.53]}, "conductivity_mass_in_electron_masses": {"300 K": [0.22, 0.22, 0.23, 0.3], "600 K": [0.23, 0.23, 0.24, 0.3], "900 K": [0.25, 0.25, 0.25, 0.32]}, "seebeck_mass_in_electron_masses": {"300 K": [0.59, 0.59, 0.6, 0.66], "600 K": [0.61, 0.61, 0.62, 0.67], "900 K": [0.63, 0.63, 0.64, 0.7]}, "highest_power_factor_over_relaxation_time_1e10_W_per_m_K2_s": {"300 K": 0.42, "600 K": 1.5, "900 K": 3.1}, "doping_at_that_power_factor_per_cm3": {"300 K": 1e+21, "600 K": 1e+21, "900 K": 1e+21}, "seebeck_coefficient_at_that_power_factor_microvolt_per_K": {"300 K": -5, "600 K": -10, "900 K": -14}, "overlap_of_these_bands_eV": 0.92}, "structure": {"cell": {"a": 3.799, "c": 6.161}, "sites": [["Zr", "1a", 0, 0, 0], ["Cu", "2d", "1/3", "2/3", 0.3614], ["P", "2d", "1/3", "2/3", 0.748]], "relaxed_in": "r²SCAN", "starting_structure": "a calculated one from the Materials Project"}, "ground_state": {"method": "r²SCAN", "program": "dft", "energy_above_hull_meV_per_atom": 0, "magnetic_order": "none"}, "notes_on_the_results": {"notes": ["The bands are r²SCAN's, corrected by a fit to HSE06's own levels at 87 k-points. Near the edges the fit misses a point that is left out of it by about 19 meV, on average.", "The bands have an overlap of 0.92 eV, against an overlap of 0.76 eV in r²SCAN with spin–orbit coupling. A narrow gap or an overlap can change much with the method, and these results with it.", "Within 0.3 eV of their bottom, the conduction bands have minima at L (3 valleys). Near the valence band's top the fit misses one of HSE06's own levels by 30 meV. Valleys with a barrier of under 15 meV between them count as one.", "BoltzTraP2 interpolated the bands from 626 k-points that symmetry leaves distinct, and misses further points in and around the overlap by about 8 meV.", "If the real crystal has a gap, even HSE06 may leave it too narrow or closed, since the structure was relaxed without one, which can move the bonds that set it.", "The undoped crystal's own electrons and holes change the coefficient by 10 μV/K or more up to 10²¹ per cm³ at 300 K, up to 10²¹ at 600 K and up to 10²¹ at 900 K, and the second set's often at heavier doping and lower temperature too. Those values hang on the overlap, and on giving electrons and holes the same relaxation time.", "The undoped values hang on the overlap, and the coefficient above all on the assumption that electrons and holes have the same relaxation time. At 300, 600 and 900 K the two sets disagree even in its sign, so the bands alone don't settle it.", "The highest power factor is sought among the dopings of 10¹⁷ to 10²¹ per cm³ that give the coefficient the carriers' own sign, and leave the Fermi level within 0.5 eV of the overlap. At 300, 600 and 900 K it is still rising at one of those limits. At 300, 600 and 900 K its coefficient is under 100 μV/K in size, so the carriers' own conduction of heat would leave a poor thermoelectric."]}, "run_times": {"this_property": ["r²SCAN+SOC single point with band energies, 10 runs (5 atoms, 847 k-points): from 8 s (bands at 11 k-points) to 17 s (bands at 141 k-points) on 16 vCPUs (AMD EPYC), summing to 2.0 min.", "Gaussian-process model of a hybrid's correction to the bands, 5 runs: 1 to 2 s each on 4 vCPUs (AMD EPYC), summing to 7 s.", "HSE06+SOC single point with band energies, 4 runs (5 atoms, 108 k-points, light settings): from 4.4 min (bands at 16 k-points) to 5.4 min (bands at 20 k-points) on 16 vCPUs (AMD EPYC), summing to 20 min.", "BoltzTraP2, band interpolation and Boltzmann transport (5 atoms, 6 bands, 626 irreducible k-points): 46 s on 4 vCPUs (AMD EPYC).", "BoltzTraP2, band interpolation and search for valleys (5 atoms, 6 bands, 626 irreducible k-points): 46 s on 4 vCPUs (AMD EPYC).", "Together these used 6.0 vCPU-hours."]}}